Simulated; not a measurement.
{"title": "The resistivity that dilute C adds to Ru2Al3", "method": "Plane-wave PAW DFT in our DFT code, at 570 eV with a Fermi–Dirac smearing of 0.1 eV. In a small cell of 80 sites, r²SCAN relaxed each defect from one or more shaken starts with no symmetry, and the lowest end was searched for lower electronic and magnetic states in each functional but LAK, which is run without spin, and only where r²SCAN finds no moment. A moment that gains under 0.01 eV is dropped. That form, and up to two within 0.2 eV of it, were then relaxed with their symmetry held in a large cell of 245 sites at the crystal's own lattice, which chose between them. The resistivity is that of a lone defect in the infinite metal, to all orders in the large cell's self-consistent potential (on 3×3×3 k-points), and is averaged over its equivalent sites and orientations. One at.% is one defect for each 100 of the crystal's atoms. At the Ru site, a separate search in that small cell began with the guest in holes beside the empty site, or in the place of an unlike neighbour that had moved onto it. A few of its lowest new ends were further starts, and were ranked in the large cell too. One is taken if it's lower by about 0.02 eV or more. At the Ru site, a lower form of another sort, with the guest well off that site or a host atom off its own, is given separately, as a pair. Its gain is from the final runs, while the energies of the next lowest ends are the relaxations', so the two can differ. PBEsol, RPBE and LAK take the same structure, scaled to their own volume of the crystal. It's the cold, dilute limit, with no phonons, clusters or Kondo effect, and with no spin–orbit coupling unless that is named.", "our tests": "In our r²SCAN tests on about ten symmetric defects in six good metals, a denser mesh or a smearing of 0.04 eV changed the resistivity by at most 2%, and a cell of half the size by at most 4% (or 5% for one very weak scatterer). On 28 impurities' places, about twice as many fresh starts of the same kinds found nothing lower by more than about 0.01 eV, but other kinds of start often did. The functionals' spread is no bound on the error. Every guest between the sites also had a separate search, which began with it in a host atom's place. That found a lower form for about one in twelve, all in compounds, and their records give that form or tell of it. About half of all the guests between the sites also had a wider search in VASP, which led to a form lower than ours for about 4% of them, so some of the rest probably have one too. Where H, B, C, N, O, F, P, S, Cl or Ar stands for a host atom, it was also searched from farther off that site. That found a lower form or pair at about one site in five, as their records say. Other guests had that search only in a few roomy hosts. About 600 of the searched sites also had a wider search in VASP, which led to a still lower form or pair at about 4% of them, so some of the rest probably have one too.", "lab check": "This method passed its lab check on elemental metals. The main method differed from the measured residual resistivities of 67 solutes and vacancies, in 12 elemental metals, by 30% on average, where our limit for passing is 35%. The 6 vacancies were off by a factor of 1.6 on average (5 too high), and the 12 solutes in cobalt by a factor of 1.6 on average (11 too low). The worst was a magnetic solute, too low by a factor of 4.9 in r²SCAN, but within a quarter in three other functionals. The main method differed from 6 less certain values, among them Ru's only two, by a factor of 2.3 on average. We found no measurement for Rh, Ir or a compound.", "host": {"formula": "Ru2Al3", "structure": "Os2Al3 type", "space group": "I4/mmm (139)", "a, b and c in r²SCAN, Å": [3.077, 3.077, 14.289]}, "defects": [{"defect": "C between the sites", "the added resistivity in the dilute limit, in µΩ·cm per at.%, as a mean over directions": {"r²SCAN": 41.4, "PBEsol": 40.5, "RPBE": 42.3, "LAK": 44.4}, "the methods' range, as % of their mean": 9, "that resistivity along each axis, in r²SCAN": {"a": 18.6, "c": 86.9}, "that resistivity from the small cell, in r²SCAN": {"relaxed": 49.0}, "the relaxed defect, in r²SCAN": {"nearest atoms' distances from it, Å (and those of their sites in the perfect crystal)": ["2 Al at 1.95 (1.54)", "4 Ru at 2.08 (2.16)"], "largest move of a host atom, Å": 0.41, "swelling of the crystal at a fixed number of sites, Å³, from the stress": 8.0, "Bader charge, e": -1.69, "host atoms' median Bader charges, e": {"Ru": -2.97}}, "search": {"starts": 7, "of which ended in this form": 3, "next lowest ends, in r²SCAN": [{"eV higher, in the small cell": 0.63, "nearest atoms": {"Al": 4, "Ru": 2}, "shortest distance, Å": 1.88}, {"eV higher, in the small cell": 1.12, "nearest atoms": {"Ru": 2, "Al": 4}, "shortest distance, Å": 1.79}]}, "doubts": ["Some of these results are doubtful; see the notes after them."], "notes_on_the_results": {"doubts": ["The small cell's value is 18% higher, so the large one's may not have converged."]}}, {"defect": "C bound to a vacancy on the Al site 2a", "the added resistivity in the dilute limit, in µΩ·cm per at.%, as a mean over directions": {"r²SCAN": 33.7, "PBEsol": 32.3, "RPBE": 33.3, "LAK": 35.9}, "the methods' range, as % of their mean": 11, "that resistivity along each axis, in r²SCAN": {"a": 20.5, "c": 60.0}, "that resistivity from the small cell, in r²SCAN": {"relaxed": 34.2, "with the host's atoms left on their sites": 34.2}, "the relaxed defect, in r²SCAN": {"nearest atoms' distances from it, Å (and those of their sites in the perfect crystal)": ["4 Ru at 2.05 (2.17)", "1 Al at 2.12 (1.81)"], "largest move of a host atom, Å": 0.3, "distance from the site's middle, Å": 1.27, "swelling of the crystal at a fixed number of sites, Å³, from the stress": 0.0, "Bader charge, e": -1.01, "host atoms' median Bader charges, e": {"Ru": -2.96}}, "search": {"starts": 6, "of which ended in this form": 3, "next lowest ends, in r²SCAN": [{"eV higher, in the small cell": 0.7, "nearest atoms": {"Al": 1, "Ru": 4}, "shortest distance, Å": 2.04}, {"eV higher, in the small cell": 0.87, "nearest atoms": {"Ru": 5, "Al": 1}, "shortest distance, Å": 1.85}]}}, {"defect": "C bound to a vacancy on the Al site 4e", "the added resistivity in the dilute limit, in µΩ·cm per at.%, as a mean over directions": {"r²SCAN": 21.4, "PBEsol": 19.8, "RPBE": 20.3, "LAK": 23.0}, "the methods' range, as % of their mean": 15, "that resistivity along each axis, in r²SCAN": {"a": 11.4, "c": 41.4}, "that resistivity from the small cell, in r²SCAN": {"relaxed": 21.8, "with the host's atoms left on their sites": 17.6}, "the relaxed defect, in r²SCAN": {"nearest atoms' distances from it, Å (and those of their sites in the perfect crystal)": ["4 Ru at 2.05 (2.20)", "1 Al at 2.10 (1.85)"], "largest move of a host atom, Å": 0.25, "distance from the site's middle, Å": 0.92, "swelling of the crystal at a fixed number of sites, Å³, from the stress": -3.0}, "search": {"starts": 6, "of which ended in this form": 4, "next lowest ends, in r²SCAN": [{"eV higher, in the small cell": 2.38, "nearest atoms": {"Ru": 3, "Al": 3}, "shortest distance, Å": 1.91}]}}, {"defect": "C bound to a vacancy on the Ru site", "the added resistivity in the dilute limit, in µΩ·cm per at.%, as a mean over directions": {"r²SCAN": 71.1, "PBEsol": 69.4, "RPBE": 70.9, "LAK": 73.3}, "the methods' range, as % of their mean": 5, "that resistivity along each axis, in r²SCAN": {"a": 42.9, "c": 128.0}, "that resistivity from the small cell, in r²SCAN": {"relaxed": 72.7, "with the host's atoms left on their sites": 73.1}, "the relaxed defect, in r²SCAN": {"nearest atoms' distances from it, Å (and those of their sites in the perfect crystal)": ["1 Al at 1.88 (1.54)", "1 Al at 1.91 (1.64)", "2 Al at 1.99 (1.96)", "2 Ru at 2.20 (2.26)"], "largest move of a host atom, Å": 0.35, "distance from the site's middle, Å": 2.88, "swelling of the crystal at a fixed number of sites, Å³, from the stress": 6.4, "Bader charge, e": -2.64, "host atoms' median Bader charges, e": {"Ru": -2.97}}, "search": {"starts": 10, "of which ended in this form": 1, "next lowest ends, in r²SCAN": [{"eV higher, in the large cell": 0.14, "nearest atoms": {"Ru": 3, "Al": 2}, "shortest distance, Å": 1.96}, {"eV higher, in the small cell": 0.76, "nearest atoms": {"Al": 5}, "shortest distance, Å": 1.96}, {"eV higher, in the small cell": 1.16, "nearest atoms": {"Ru": 1, "Al": 4}, "shortest distance, Å": 2.01}]}, "doubts": ["Some of these results are doubtful; see the notes after them."], "notes_on_the_results": {"doubts": ["In r²SCAN it's only metastable, since the same atoms are 0.44 eV lower as a pair: C at a vacancy of Al, near Al on the Ru site."]}}], "lower pairs": [{"defect": "C at a vacancy of Al, near Al on the Ru site", "the added resistivity in the dilute limit, in µΩ·cm per at.%, as a mean over directions": {"r²SCAN": 47.6, "PBEsol": 46.4, "RPBE": 47.7, "LAK": 49.3}, "the methods' range, as % of their mean": 6, "its energy less that of C bound to a vacancy on the Ru site, which has the same atoms, eV": {"r²SCAN": -0.44, "PBEsol": -0.5, "RPBE": -0.34}, "that resistivity along each axis, in r²SCAN": {"a": 32.7, "c": 77.6}, "that resistivity from the small cell, in r²SCAN": {"relaxed": 46.5}, "the relaxed defect, in r²SCAN": {"nearest atoms' distances from it, Å (and those of their sites in the perfect crystal)": ["4 Ru at 2.05 (2.20)", "1 Al at 2.09 (1.87)"], "largest move of a host atom, Å": 3.14, "distance from the site's middle, Å": 3.76, "its distance from the nearest site, which is Al's, Å": 0.9, "host atoms that moved over 1 Å": ["Al by 3.14 Å, to 0.28 Å from the nearest site, which is Ru's"], "swelling of the crystal at a fixed number of sites, Å³, from the stress": 1.2, "Bader charge, e": -1.09, "host atoms' median Bader charges, e": {"Ru": -2.98}}, "search": {"starts": 11, "of which ended in this form": 1, "next lowest ends, in r²SCAN": [{"eV higher, in the large cell": 0.39, "nearest atoms": {"Al": 4, "Ru": 2}, "shortest distance, Å": 1.88}]}}], "where it sits": {"about": "Each place's energy over the lowest one's, in eV, with any host atom that it replaces returned to the crystal. Vibrations are left out, and this doesn't say how much dissolves. Those of the lower pairs that have a displaced host atom are left out of all this, and can be the lowest near a bound. The energies depend on the host's chemical potentials, and are given at the two outer bounds, where one of its own point defects costs nothing. A compound that forms a second phase first can stop an eV or more short of either. A functional is left out if those defects lack it, or if in it they would form by themselves. A place that is lowest at both bounds is lowest at any composition, and otherwise these don't settle it.", "at the bound that is rich in Ru": {"between the sites": {"r²SCAN": 0.6, "PBEsol": 0.66, "RPBE": 0.66}, "bound to a vacancy on the Al site 2a": {"r²SCAN": 1.83, "PBEsol": 1.86, "RPBE": 1.7}, "bound to a vacancy on the Al site 4e": {"r²SCAN": 0.0, "PBEsol": 0.0, "RPBE": 0.0}, "bound to a vacancy on the Ru site": {"r²SCAN": 3.6, "PBEsol": 3.83, "RPBE": 3.51}}, "at the bound that is rich in Al": {"between the sites": {"r²SCAN": 0.0, "PBEsol": 0.0, "RPBE": 0.0}, "bound to a vacancy on the Al site 2a": {"r²SCAN": 2.65, "PBEsol": 2.65, "RPBE": 2.42}, "bound to a vacancy on the Al site 4e": {"r²SCAN": 0.82, "PBEsol": 0.8, "RPBE": 0.73}, "bound to a vacancy on the Ru site": {"r²SCAN": 0.87, "PBEsol": 1.0, "RPBE": 0.77}}, "halfway between those": {"between the sites": {"r²SCAN": 0.0, "PBEsol": 0.0, "RPBE": 0.0}, "bound to a vacancy on the Al site 2a": {"r²SCAN": 1.94, "PBEsol": 1.93, "RPBE": 1.73}, "bound to a vacancy on the Al site 4e": {"r²SCAN": 0.11, "PBEsol": 0.07, "RPBE": 0.03}, "bound to a vacancy on the Ru site": {"r²SCAN": 1.93, "PBEsol": 2.09, "RPBE": 1.81}}}, "series": ["The resistivity of C between the sites in conductors for wiring", "The resistivity of foreign atoms between the sites of Ru2Al3", "The resistivity of C in place of an atom in conductors for wiring", "The resistivity of foreign atoms on the Al site 2a of Ru2Al3", "The resistivity of foreign atoms on the Al site 4e of Ru2Al3", "The resistivity of foreign atoms on the Ru site of Ru2Al3", "The resistivity of C paired with a vacancy or a displaced atom in conductors for wiring"], "structures, in r²SCAN": {"crystal": {"primitive vectors, Å": [[0.0, -3.0769, 0.0], [-3.0769, 0.0, 0.0], [1.5385, -1.5385, -7.1445]], "atoms, Å": ["Al 0 0 0", "Al 0 -3.0769 -2.7707", "Al -1.5385 -1.5385 -4.3738", "Ru 0 -3.0769 -5.6326", "Ru -1.5385 -1.5385 -1.5119"], "supercell, in primitive vectors": [[-1, 1, 2], [4, 3, -1], [-3, 3, -1]]}, "C between the sites": {"place in the crystal, Å": [-1.538, 0.0, 0.0], "nearest atoms, from there": ["C 0 0 0", "Al 1.949 0 0", "Al -1.949 0 0", "Ru 0 -1.48 1.462", "Ru 0 -1.48 -1.462", "Ru 0 1.48 1.462", "Ru 0 1.48 -1.462", "Al -1.587 0 -2.81", "Al -1.587 0 2.81", "Al 1.587 0 -2.81", "Al 1.587 0 2.81", "Al 1.576 -3.082 0", "Al -1.576 3.082 0", "Al -1.576 -3.082 0", "Al 1.576 3.082 0", "Ru -3.114 1.557 1.541", "Ru -3.114 1.557 -1.541", "Ru -3.114 -1.557 1.541", "Ru -3.114 -1.557 -1.541", "Ru 3.114 -1.557 -1.541", "Ru 3.114 1.557 1.541", "Ru 3.114 1.557 -1.541", "Ru 3.114 -1.557 1.541"]}, "C bound to a vacancy on the Al site 2a": {"place in the crystal, Å": [0.0, 0.0, 0.0], "nearest atoms, from there": ["C 0 1.266 0", "Ru 1.458 1.518 1.417", "Ru 1.458 1.518 -1.417", "Ru -1.458 1.518 1.417", "Ru -1.458 1.518 -1.417", "Ru -1.543 -1.569 1.507", "Ru -1.543 -1.569 -1.507", "Ru 1.543 -1.569 -1.507", "Ru 1.543 -1.569 1.507", "Al 0 -0.049 -2.74", "Al 0 -0.049 2.74", "Al -3.086 -0.033 0", "Al 3.086 -0.033 0", "Al 0 -3.088 0", "Al 0 3.381 0", "Al -3.047 -0.012 -2.757", "Al -3.047 -0.012 2.757", "Al 3.047 -0.012 2.757", "Al 3.047 -0.012 -2.757", "Al 0 -3.096 2.765", "Al 0 -3.096 -2.765", "Al 0 3.096 -2.794", "Al 0 3.096 2.794", "Al -3.083 3.101 0", "Al 3.083 3.101 0", "Al 3.089 -3.101 0", "Al -3.089 -3.101 0"]}, "C bound to a vacancy on the Al site 4e": {"place in the crystal, Å": [0.0, -3.077, -2.771], "nearest atoms, from there": ["C 0 0 0.922", "Ru 1.433 -1.433 1.203", "Ru -1.433 -1.433 1.203", "Ru -1.433 1.433 1.203", "Ru 1.433 1.433 1.203", "Al 1.457 -1.457 -1.601", "Al -1.457 -1.457 -1.601", "Al -1.457 1.457 -1.601", "Al 1.457 1.457 -1.601", "Al 0 0 3.017", "Ru 0 0 -3.061", "Al 0 -3.112 -0.037", "Al -3.112 0 -0.037", "Al 3.112 0 -0.037", "Al 0 3.112 -0.037", "Al 3.087 0 2.781", "Al 0 -3.087 2.781", "Al 0 3.087 2.781", "Al -3.087 0 2.781", "Ru 0 -3.06 -2.853", "Ru -3.06 0 -2.853", "Ru 3.06 0 -2.853", "Ru 0 3.06 -2.853", "Al 3.05 -3.05 -0.027", "Al -3.05 3.05 -0.027", "Al -3.05 -3.05 -0.027", "Al 3.05 3.05 -0.027"]}, "C bound to a vacancy on the Ru site": {"place in the crystal, Å": [0.0, -3.077, -5.633], "nearest atoms, from there": ["Al -1.525 1.482 1.184", "Al 1.525 1.482 1.184", "Al 1.551 -1.573 1.198", "Al -1.551 -1.573 1.198", "Al 1.559 1.567 -1.54", "Al -1.559 1.567 -1.54", "Al 1.568 -1.576 -1.542", "Al -1.568 -1.576 -1.542", "C 0 1.487 2.465", "Al 0 -0.317 3.003", "Ru 0 -0.004 -3.025", "Ru -3.05 -0.01 -0.002", "Ru 3.05 -0.01 -0.002", "Ru 0 -3.08 -0.017", "Ru 0 3.107 -0.041", "Al -3.061 -0.03 2.863", "Al 3.061 -0.03 2.863", "Al 0 -3.095 2.865", "Ru -3.063 -0.002 -3.007", "Ru 3.063 -0.002 -3.007", "Ru 0 -3.072 -3.012", "Ru 0 3.072 -3.022", "Ru -3.052 3.066 0.014", "Ru 3.052 3.066 0.014", "Ru 3.078 -3.087 -0.01", "Ru -3.078 -3.087 -0.01", "Al 0 3.353 2.872"]}, "C at a vacancy of Al, near Al on the Ru site": {"place of the site that lost its atom, Å": [0.0, -3.077, -5.633], "nearest atoms, from there": ["Al 0 0 -0.276", "Al 1.56 -1.56 1.336", "Al -1.56 -1.56 1.336", "Al -1.56 1.56 1.336", "Al 1.56 1.56 1.336", "Al 1.649 1.649 -1.585", "Al 1.649 -1.649 -1.585", "Al -1.649 -1.649 -1.585", "Al -1.649 1.649 -1.585", "Ru 0 0 -2.905", "Ru 0 -2.973 0.02", "Ru -2.973 0 0.02", "Ru 2.973 0 0.02", "Ru 0 2.973 0.02", "C 0 0 3.764", "Al 0 -3.116 2.845", "Al -3.116 0 2.845", "Al 3.116 0 2.845", "Al 0 3.116 2.845", "Ru 0 -3.081 -3.016", "Ru -3.081 0 -3.016", "Ru 3.081 0 -3.016", "Ru 0 3.081 -3.016", "Ru 3.067 -3.067 0.004", "Ru -3.067 3.067 0.004", "Ru -3.067 -3.067 0.004", "Ru 3.067 3.067 0.004", "Ru 1.436 -1.436 4.058", "Ru -1.436 -1.436 4.058", "Ru -1.436 1.436 4.058", "Ru 1.436 1.436 4.058", "Al 0 0 5.859"]}}, "run_times": ["r²SCAN relaxation of the perfect crystal in our DFT code (5 atoms): 13 s on 8 vCPUs (AMD EPYC).", "r²SCAN relaxations from several starts, without symmetry, in our DFT code, 5 runs (80 to 81 atoms): 354 to 1,836 s each on 16 vCPUs (AMD EPYC, Intel Xeon).", "r²SCAN search for lower electronic states in our DFT code, 5 runs (80 to 81 atoms): 393 to 2,558 s each on 16 vCPUs (AMD EPYC, Intel Xeon, Intel Xeon 6975P-C).", "PBEsol stresses of the perfect crystal, for its volume, in our DFT code (5 atoms): 23 s on 8 vCPUs (AMD EPYC).", "PBEsol search for lower electronic states in our DFT code, 5 runs (80 to 81 atoms): 135 to 1,609 s each on 16 vCPUs (AMD EPYC, AMD EPYC 9R45, Intel Xeon).", "RPBE stresses of the perfect crystal, for its volume, in our DFT code (5 atoms): 24 s on 8 vCPUs (AMD EPYC).", "RPBE search for lower electronic states in our DFT code, 4 runs (80 to 81 atoms): 220 to 619 s each on 16 vCPUs (AMD EPYC, Intel Xeon, Intel Xeon 6975P-C).", "r²SCAN relaxation in our DFT code, 6 runs (245 to 246 atoms): 224 to 1,717 s each on 16 vCPUs (AMD EPYC, AMD EPYC 9755, Intel Xeon 6975P-C, Intel Xeon Platinum 8488C).", "r²SCAN residual resistivity in our DFT code, 13 runs (80 to 246 atoms): 76 to 1,135 s each on 16 vCPUs (AMD EPYC, Intel Xeon, Intel Xeon 6975P-C, Intel Xeon Platinum 8488C).", "PBEsol residual resistivity in our DFT code, 5 runs (245 to 246 atoms): 256 to 788 s each on 16 vCPUs (AMD EPYC, Intel Xeon, Intel Xeon 6975P-C).", "RPBE residual resistivity in our DFT code, 4 runs (245 to 246 atoms): 250 to 733 s each on 16 vCPUs (AMD EPYC, Intel Xeon 6975P-C).", "LAK stresses of the perfect crystal, for its volume, in our DFT code (5 atoms): 39 s on 8 vCPUs (AMD EPYC).", "LAK residual resistivity in our DFT code, 4 runs (245 to 246 atoms): 303 to 654 s each on 16 vCPUs (AMD EPYC, Intel Xeon 6975P-C).", "r²SCAN single point on the perfect supercell in our DFT code, 2 runs (80 to 245 atoms): 13 to 44 s each on 16 vCPUs (AMD EPYC).", "PBEsol single point on the perfect supercell in our DFT code (245 atoms): 29 s on 16 vCPUs (AMD EPYC).", "RPBE single point on the perfect supercell in our DFT code (245 atoms): 34 s on 16 vCPUs (AMD EPYC).", "r²SCAN stresses of the perfect crystal, for its volume, in our DFT code (5 atoms): 41 s on 8 vCPUs (AMD EPYC).", "RPBE search for lower electronic states in our DFT code, in which at least one calculation stopped for want of memory: 807 s on 16 vCPUs (Intel Xeon).", "RPBE search for lower electronic states in our DFT code (80 atoms): 30 s on one H100.", "RPBE residual resistivity in our DFT code, in which at least one calculation stopped for want of memory: 244 s on 16 vCPUs (AMD EPYC).", "RPBE residual resistivity in our DFT code (245 atoms): 31 s on one H100.", "LAK residual resistivity in our DFT code, in which at least one calculation stopped for want of memory: 317 s on 16 vCPUs (AMD EPYC).", "LAK residual resistivity in our DFT code (245 atoms): 42 s on one H100."]}